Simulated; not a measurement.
{"formula": "Cu2InAlTe4", "space_group": "I-4", "property": "point defect", "of": {"defect": "Fe on Cu's site", "site": ["Cu", "2c", 0, 0.5, 0.25]}, "method": {"name": "r²SCAN+rVV10 supercell at one k-point, searched from several starting structures in PBEsol, corrected for its size, and set against HSE06's band edges", "program": "VASP 6.6.1, with our DFT code for the band edges and the permittivity, and pydefect 0.10.1 for the correction", "known_error": "Twenty-nine levels of Ti to Cu, nearly all in tetrahedral semiconductors, were 0.2 eV from measured ones on average, but both in gaps of over 3.5 eV were 0.8 too high; formation energies were 0.5 eV off for Schottky and Frenkel pairs, nearly all in halides, and a like calculation of neutral oxygen vacancies was 0.8 eV off."}, "notes": ["Charges from +3 to −3 were calculated, in a supercell of 48 atoms whose images lie 11.4 Å apart. There, at one mean-value k-point, away from Γ, VASP relaxed 37 defect structures with PBEsol, and then, with r²SCAN+rVV10, the best at each charge that the defect held. A relaxation stops, often at its first step in the second functional, once it is predicted to gain under 4 meV more in the first or 8 meV in the second, and that gain is counted. One that runs out of steps may have up to 50 meV left. The size correction (after Kumagai and Oba) uses a static permittivity of 11.6 to 11.9 by axis. Of two sites it is on the one that is lowest at a charge of +1, by 0.05 eV in PBEsol. Its other charges were started only there, and on another site its levels may differ.", "Where Fe has a partly filled d or f shell, its levels are less sure, since r²SCAN misplaces such a shell.", "The remaining notes are on the crystal's structure and ground state.", "r²SCAN+rVV10 puts Cu's and Ag's filled d levels too high, so such a compound's gap is typically 0.6 to 1.1 eV too narrow, and can close.", "With spin–orbit coupling a gap in r²SCAN+rVV10 is usually too narrow, so it needn't be nearer the real one than the gap without."], "caution": "Some of these results are doubtful; see the notes after them.", "values": {"host_band_gap_eV": 1.55, "stable_charges": [1, 0], "transition_levels": [{"charges": "+1/0", "above_valence_band_eV": 0.62, "below_conduction_band_eV": 0.93}], "formation_energy_with_fermi_level_at_valence_band_top_eV": {"+1": 0.12, "0": 0.73, "-1": 2.71}, "formation_energy_with_fermi_level_in_mid_gap_eV": 0.73, "growth_for_these_energies": {"favours_the_defect": "most", "chemical_potentials_from_elements_at_0_K_eV": {"Fe": 0.0, "Cu": -0.15}, "in_equilibrium_with": ["elemental Fe", "solid CuAlTe₂ from the Materials Project", "solid FeTe from the Materials Project", "solid CuIn₅Te₈ from the Materials Project"]}, "unpaired_electrons": {"+1": 4, "0": 3}, "capture_of_a_carrier": {"charge_before": 1, "captures": "electron", "zero_phonon_line_eV": 0.93, "relaxation_energy_eV": 0.1, "mean_phonon_energy_meV": null, "huang_rhys_factor": null, "classical_barrier_to_nonradiative_capture_eV": null, "emission_peak_if_radiative_eV": 0.84, "emission_width_at_300_K_eV": 0.17}}, "structure": {"cell": {"a": 6.106, "c": 12.182}, "sites": [["Cu", "2a", 0, 0, 0], ["Cu", "2c", 0, 0.5, 0.25], ["In", "2b", 0, 0, 0.5], ["Al", "2d", 0, 0.5, 0.75], ["Te", "8g", 0.2286, 0.2372, 0.1303]], "relaxed_in": "r²SCAN+rVV10", "starting_structure": "a calculated one, made by putting other elements into a structure from the Materials Project or the Crystallography Open Database and relaxing it with the learned potential PET-OMat"}, "ground_state": {"method": "r²SCAN+rVV10", "program": "our DFT code", "energy_above_hull_meV_per_atom": 2, "magnetic_order": "none"}, "notes_on_the_results": {"notes": ["Aligned by the mean electrostatic potential, HSE06's valence-band top lies 0.43 eV below r²SCAN+rVV10's, and its conduction-band bottom 0.13 eV above r²SCAN+rVV10's, whose gap is 0.99 eV with the supercell's settings. These values leave out spin–orbit coupling, which narrows the ground state's gap by 0.18 eV. Unless it is said below, a deep level stays put while those edges move, so its depth changes by that edge's shift.", "No negative state was found to be stable in the gap (though the crossing (0/−1) lies only 0.42 eV inside the conduction band).", "At a charge of +1, with four unpaired electrons and 91% of the atoms' spin on one Fe, it has 4 Te at 2.64 Å, where Cu had 4 Te at 2.58 Å. At a charge of 0, with three unpaired electrons and 97% of the atoms' spin on one Fe, it has 4 Te at 2.61 Å, where Cu had 4 Te at 2.58 Å.", "These energies put the crystal 2 meV per atom above its competing phases of other formulas, which is within the functional's error, so it is taken as level with them, which narrows the chemical potentials' range or fixes them.", "At a charge of +1 the defect can capture an electron from the conduction-band bottom, which frees 0.93 eV. The atoms then move, by 1.7 amu^½ Å in mass-weighted distance, and give 0.10 eV to phonons, so the emission peaks at 0.84 eV. Of that relaxation, 0.03 eV is the correction for the cell's size, mostly for the ions' polarisation beyond it. The motion and its forces are only those within the cell. They relax too little within the cell for the phonons' energy to be told from noise, but by a classical estimate the band is 0.17 eV wide at half its height at 300 K. As it came, that energy is 21 meV, for a Huang–Rhys factor of 4.6, which is only for information. The two states' parabolas cross 1.8 eV up, which is the classical barrier to capture without light. Any error in HSE06's gap passes into these energies. This isn't the light of a transition within Fe's own d or f shells, which wasn't calculated. With so little relaxation the barrier can't be told from noise either. In our tests in GaN, this method's emission peaks were 0.15 to 0.9 eV too low.", "These numbers aren't settled, and are only for information. With the Fermi level at the valence-band top, the formation energy came out at 1.88 eV at a charge of +3.", "With the Fermi level at the valence-band top, the formation energy is 4.92 eV at a charge of −2 and 7.77 eV at −3. By these runs those charges are never stable, and in a larger cell the defect may not keep them.", "At a charge of −1, where it isn't stable, the last carriers may be the band's own, which only so small a cell holds near the defect. Only the nearest neighbours are listed, so longer bonds may be left out."]}, "run_times": {"this_property": ["Our DFT code, r²SCAN single point, 2 runs (8 atoms): 8 s (4×4×4 k-mesh) and 15 s (200 k-points) on 4 vCPUs (AMD EPYC).", "Our DFT code, r²SCAN single point with band energies, 3 runs (8 atoms): from 12 s (4×4×4 k-mesh, bands at 23 k-points) to 22 s (4×4×4 k-mesh, bands at 62 k-points) on 4 vCPUs (AMD EPYC), summing to 46 s.", "Our DFT code, HSE06 single point with band energies (8 atoms, 75 k-points, bands at 2 k-points): 67 s on 16 vCPUs (AMD EPYC).", "Our DFT code, r²SCAN DFPT Γ-point phonons, permittivity and Born charges with their ground state (8 atoms, 5×5×5 k-mesh, 7×7×7 k-mesh for the density and further k-points of its own for the field's response): 89 s on 16 vCPUs (AMD EPYC).", "pydefect, finite-size charge corrections, 39 runs: 2 to 3 s each on 4 vCPUs, summing to 89 s.", "Its runs, timed or not, include those on the perfect crystal, and any on an element, but not those behind its hull of competing phases."]}}